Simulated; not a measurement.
{"formula": "GaGeTe", "space_group": "R-3m", "property": "phonon spectrum", "method": {"name": "harmonic phonons by finite displacements in r²SCAN+rVV10", "program": "Our DFT code for the forces and phonopy 4.13 for the interpolation, with our own scripts for the force constants and sums", "known_error": "In our tests of r²SCAN on insulators without moments, the highest optical frequency at Γ, without any longitudinal shift, was typically 1.3% from the measured one (91 crystals) and the entropy at 298 K 1.2% (62), with nine in ten within about 6 and 4%, but one soft polar mode was 30% too low."}, "notes": ["The force constants are from frozen waves at 4 distinct wavevectors, on a superlattice that is at least 8 Å across.", "The LO–TO splitting is from Born charges and ε∞ found by perturbation theory in our DFT code with r²SCAN.", "The sums over the modes are given whether or not the crystal survives to each temperature, and leave out anharmonicity and thermal expansion.", "An instability between the calculated wavevectors could be missed, as could a weak one to a uniform strain.", "The Debye temperature is that of a Debye spectrum with the same mean frequency, and can lie far from the usual one, which rests on the sound waves.", "The dispersion's lines are in the reciprocal axes of the conventional cell, and run from Γ up to the wave that doubles the primitive cell. A point with * is interpolated, which is least sure for the lowest branches, and can make a real mode imaginary. At ζ = 0 the longitudinal modes have their shift for that direction. On a superlattice under 10 Å across, a low mode with * can be off by half or more, as one was in our test of HfVGe.", "Wavevectors q are in the reciprocal axes of the conventional cell.", "The values leave out spin–orbit coupling.", "The remaining notes are on the crystal's structure and ground state.", "Without spin–orbit coupling, a narrow gap in r²SCAN+rVV10 of a compound of Sb, Te, Hg or Tl can be too wide as well as too narrow."], "caution": "Some of these results are doubtful; see the notes after them.", "values": {"has_imaginary_modes": false, "highest_frequency_cm-1": 297, "optical_frequencies_at_gamma_cm-1": [42, 42, 57, 57, 79, 143, 180, 180, 180, 180, 210, 273, 278, 278, 297], "frequencies_at_zone_boundary_cm-1": {"q = (0, 0, 3/2)": [16, 16, 27, 38, 38, 58, 58, 72, 145, 180, 180, 180, 180, 210, 276, 278, 278, 297], "q = (1/2, 0, 1/2)": [50, 55, 64, 66, 81, 85, 94, 149, 151, 176, 176, 199, 201, 221, 230, 261, 274, 285], "q = (0, 1/2, 1)": [52, 53, 66, 70, 81, 83, 91, 150, 151, 175, 177, 196, 204, 220, 229, 261, 274, 285]}, "dispersion_cm-1": {"(ζ, 0, 0)": {"ζ = 0": [0, 0, 0, 42, 42, 57, 57, 79, 143, 180, 180, 180, 195, 210, 273, 278, 278, 297], "ζ = 3/8*": [48, 49, 61, 66, 75, 78, 100, 145, 146, 175, 178, 195, 199, 205, 248, 264, 275, 286], "ζ = 3/4*": [38, 40, 50, 51, 72, 73, 89, 123, 138, 178, 179, 192, 195, 202, 262, 270, 276, 290], "ζ = 9/8*": [21, 26, 38, 42, 56, 63, 69, 87, 141, 179, 180, 187, 192, 205, 271, 276, 278, 295], "ζ = 3/2": [52, 53, 66, 70, 81, 83, 91, 150, 151, 175, 177, 196, 204, 220, 229, 261, 274, 285]}, "(ζ, ζ, 0)": {"ζ = 0": [0, 0, 0, 42, 42, 57, 57, 79, 143, 180, 180, 180, 195, 210, 273, 278, 278, 297], "ζ = 1/6*": [38, 53, 54, 63, 69, 87, 88, 128, 139, 178, 180, 194, 196, 198, 259, 268, 276, 289], "ζ = 1/4*": [52, 53, 60, 80, 89, 90, 112, 143, 143, 181, 184, 194, 195, 201, 237, 263, 276, 283], "ζ = 1/3*": [55, 60, 61, 63, 101, 101, 130, 143, 143, 188, 188, 189, 190, 215, 215, 262, 278, 278], "ζ = 1/2": [52, 53, 66, 70, 81, 83, 91, 150, 151, 175, 177, 196, 204, 220, 229, 261, 274, 285]}, "(0, 0, ζ)": {"ζ = 0": [0, 0, 0, 42, 42, 57, 57, 79, 144, 180, 180, 180, 180, 210, 276, 278, 278, 297], "ζ = 3/8*": [6, 6, 10, 41, 41, 58, 58, 78, 144, 180, 180, 180, 180, 210, 276, 278, 278, 297], "ζ = 3/4*": [10, 10, 18, 40, 40, 58, 58, 76, 145, 180, 180, 180, 180, 210, 276, 278, 278, 297], "ζ = 9/8*": [14, 14, 24, 39, 39, 58, 58, 74, 145, 180, 180, 180, 180, 210, 276, 278, 278, 297], "ζ = 3/2": [16, 16, 27, 38, 38, 58, 58, 72, 145, 180, 180, 180, 180, 210, 276, 278, 278, 297]}}, "density_of_states": {"bin_width_cm-1": 20, "percent_of_modes": [0, 3, 13, 13, 8, 2, 3, 7, 8, 15, 5, 2, 2, 13, 5]}, "mean_frequency_cm-1": 154, "mean_frequency_by_element_cm-1": {"Ga": 166, "Ge": 187, "Te": 108}, "debye_temperature_of_the_mean_frequency_K": 295, "widest_gap_cm-1": 24, "branch_groups": [{"branches": 9, "range_cm-1": [0, 151], "kinetic_energy_percent": {"Te": 51, "Ge": 28, "Ga": 21}}, {"branches": 9, "range_cm-1": [175, 297], "kinetic_energy_percent": {"Ga": 46, "Ge": 38, "Te": 16}}], "zero_point_energy_meV_per_atom": 28.6, "vibrational_free_energy_meV_per_atom": {"50 K": 28, "100 K": 22, "200 K": -1, "298 K": -35, "600 K": -181, "1000 K": -436}, "vibrational_entropy_J_per_K_mol_atoms": {"50 K": 5.9, "100 K": 14.8, "200 K": 28.4, "298 K": 37.6, "600 K": 54.5, "1000 K": 67.1}, "isochoric_heat_capacity_J_per_K_mol_atoms": {"50 K": 9.1, "100 K": 16.6, "200 K": 22.1, "298 K": 23.6, "600 K": 24.6, "1000 K": 24.8}, "isochoric_specific_heat_at_298_K_J_per_g_K": 0.262, "mean_on_site_force_constant_N_per_m": {"Ga": 137, "Ge": 182, "Te": 113}, "rms_displacement_along_one_axis_at_298_K_Å": {"Ga": 0.118, "Ge": 0.111, "Te": 0.115}, "rms_displacement_along_one_axis_at_0_K_Å": {"Ga": 0.046, "Ge": 0.043, "Te": 0.041}, "rms_displacement_by_axis_at_298_K_Å": {"Ga": {"c": 0.121, "perpendicular to c": 0.116}, "Ge": {"c": 0.116, "perpendicular to c": 0.108}, "Te": {"c": 0.127, "perpendicular to c": 0.109}}}, "measured": ["Measured: highest zone-centre phonon 296 cm⁻¹ (alpha, trigonal layered, 300 K, Raman scattering)."], "structure": {"cell": {"a": 4.05, "c": 35.078}, "sites": [["Ga", "6c", 0, 0, 0.2472], ["Ge", "6c", 0, 0, 0.178], ["Te", "6c", 0, 0, 0.3835]], "relaxed_in": "r²SCAN+rVV10", "starting_structure": "a calculated one from the Materials Project"}, "ground_state": {"method": "r²SCAN+rVV10", "program": "our DFT code", "energy_above_hull_meV_per_atom": 0, "magnetic_order": "none"}, "repeats": [{"of": "harmonic phonons", "report": ["VASP repeated the harmonic phonons with r²SCAN+rVV10, on our DFT code's structure, at all its wavevectors. The Born charges and ε∞ are our DFT code's.", "Stability of the harmonic phonons in r²SCAN+rVV10: no mode is imaginary at the wavevectors that were calculated, and the interpolation finds none between them, though it can miss a weak instability to a uniform strain.", "At Γ the optical modes are at 41 (×2), 57 (×2), 80, 144, 181 (×2), 181 (×2), 210, 275, 280 (×2) and 298 cm⁻¹. That is without the field of a longitudinal wave, which raises no mode above the highest. No mode elsewhere is higher.", "On the zone's boundary, where a wave doubles the cell, the lowest mode at each point is 15 cm⁻¹ at q = (0, 0, 3/2), 50 cm⁻¹ at q = (1/2, 0, 1/2) and 52 cm⁻¹ at q = (0, 1/2, 1). The softest has 45% of its kinetic energy on Te, 30% on Ge and 25% on Ga, and moves the atoms mostly perpendicular to c. Here q is in the reciprocal axes of the conventional cell.", "Branches, with each element's share of their kinetic energy: 9 from 0 to 151 cm⁻¹ (51% Te, 28% Ge, 21% Ga); 9 from 176 to 298 cm⁻¹ (46% Ga, 38% Ge, 16% Te). The gap between them is 25 cm⁻¹ wide, and the frequency of its upper edge is 1.16 times that of its lower edge.", "The mean frequency is 154 cm⁻¹. By element it is 167 for Ga, 188 for Ge and 109 for Te. At 298 K the root-mean-square displacement along one axis, averaged over all directions, is 0.118 Å for Ga, 0.111 Å for Ge and 0.116 Å for Te. The displacements are rough, since they rest on long waves that slide layers, chains or molecules past one another.", "The zero-point energy is 28.7 meV per atom, and the vibrational free energy, with it, is −34 meV per atom at 298 K, −181 at 600 K and −435 at 1000 K. At 298 K the entropy is 37.5 and the heat capacity at constant volume 23.6 J/(K·mol of atoms), which is 94% of 3R. These leave out anharmonicity and thermal expansion.", "For this check both codes moved the atoms by about 0.025 Å, and not the first run's 0.003, so our test by energy that the electrons kept their state is looser. VASP's energy at rest isn't tested, since the codes' energies can't be compared.", "VASP repeated the forces on our DFT code's structure."], "run_times": {"this_calculation": ["Our DFT code, r²SCAN+rVV10 single point, 22 runs: from 9 s (6 atoms, 392 k-points) to 27 s (12 atoms, 196 k-points) on 16 vCPUs (AMD EPYC), summing to 7.0 min.", "phonopy, phonon spectrum and thermal properties from given force constants (6 atoms): 2 s on 4 vCPUs (AMD EPYC)."]}}], "notes_on_the_results": {"notes": ["The optical frequencies at Γ are without the shift of the longitudinal modes, which takes none above the highest.", "The zone's boundary is listed only where a wave doubles the cell. The softest mode there has 45% of its kinetic energy on Te, 30% on Ge and 25% on Ga, and moves the atoms mostly perpendicular to c.", "The displacements are rough, since they rest on long waves that slide layers, chains or molecules past one another."]}, "run_times": {"this_property": ["Our DFT code, r²SCAN+rVV10 single point (6 atoms, 392 k-points): 15 s on 4 vCPUs (AMD EPYC).", "Our DFT code, r²SCAN+rVV10 single point, 22 runs: from 10 s (6 atoms, 392 k-points) to 29 s (12 atoms, 196 k-points) on 16 vCPUs (AMD EPYC), summing to 7.7 min.", "Our DFT code, r²SCAN DFPT permittivity and Born charges with their ground state (6 atoms, 338 k-points, further k-points of its own for the field's response): 62 s on 16 vCPUs (AMD EPYC).", "phonopy, phonon spectrum and thermal properties from given force constants (6 atoms): 2 s on 4 vCPUs (Intel Xeon).", "phonopy, phonon density of states from given force constants (6 atoms): 1 s on 4 vCPUs (Intel Xeon).", "phonopy, phonon dispersion from given force constants (6 atoms): 1 s on 4 vCPUs (Intel Xeon).", "Together these used 2.3 vCPU-hours."]}}